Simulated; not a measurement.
{"formula": "RbAcSiSe4", "space_group": "P2_1/m", "property": "relaxed structure and formation energy", "method": {"name": "r²SCAN+rVV10", "program": "dft", "known_error": "On compounds with a large volume per atom in our tests, it missed measured formation enthalpies by 0.06 eV per atom and volumes by 1.7% on average."}, "notes": ["A learned potential took the relaxation's first steps, and DFT finished it. No distortion of lower symmetry was looked for, except any that an order of spins or orbitals brings, so the crystal may be unstable against one.", "The values with spin–orbit coupling rest on a further run, with no atom moved. All the others leave it out.", "The hull is built from a list of measured and predicted phases of these elements, in the same method. Most of those were relaxed by a learned potential and then loosely by DFT, which in a few left the potential's cell as it was.", "A label such as Se1 counts that element's sites, in the structure's order.", "The formation energy is relative to bcc Rb, fcc Ac, diamond Si and trigonal Se.", "Our list of phases has no other structure of this formula, so none was compared.", "Actinium has no stable isotope, so this crystal is radioactive.", "The gap in r²SCAN+rVV10 is typically 20 to 30% too narrow, by our tests."], "values": {"formation_energy_eV_per_atom": -1.533, "energy_above_hull_meV_per_atom": 0, "cohesive_energy_eV_per_atom": 4.43, "band_gap_eV": 2.69, "gap_is_direct": false, "least_direct_gap_eV": 2.74, "density_g_per_cm3": 5.07, "volume_Å3_per_atom": 30.69, "magnetic_order": "none", "formation_energy_with_spin_orbit_eV_per_atom": -1.529, "band_gap_with_spin_orbit_eV": 2.64, "least_direct_gap_with_spin_orbit_eV": 2.72, "dimensions_of_bonding": 3, "is_polar": false, "nearest_neighbours_Å": {"Si–Se": 2.24, "Ac–Se": 3.11, "Rb–Se": 3.52}, "neighbours": {"Rb": "8 Se at 3.52 to 3.63 Å", "Ac": "8 Se (6 at 3.11 to 3.19 and 2 at 3.64 Å) and 2 Si at 3.64 and 3.71 Å [1 more Se at 4.02 Å]", "Si": "4 Se (1 at 2.24, 2 at 2.27 and 1 at 2.29 Å) [SiSe₄ tetrahedron, angles 104 to 114°]", "Se1": "1 Si at 2.29 Å, 3 Ac (1 at 3.15 and 2 at 3.64 Å) and 1 Rb at 3.54 Å", "Se2": "1 Si at 2.24 Å, 1 Ac at 3.11 Å and 3 Rb (1 at 3.52 and 2 at 3.63 Å)", "Se3": "1 Si at 2.27 Å, 2 Ac at 3.18 and 3.19 Å and 2 Rb at 3.56 and 3.57 Å"}, "lowest_mixture_of_other_formulas": [{"formula": "Rb2Si2Se5", "space_group": "C2/c", "share_of_atoms": 0.551, "formation_energy_eV_per_atom": -0.971, "structure_is_from": "the Materials Project"}, {"formula": "RbAc5Se8", "space_group": "I-4", "share_of_atoms": 0.286, "formation_energy_eV_per_atom": -2.32, "structure_is_from": "Alexandria"}, {"formula": "AcSiSe3", "space_group": "P2_1/c", "share_of_atoms": 0.102, "formation_energy_eV_per_atom": -1.51, "structure_is_from": "Alexandria"}, {"formula": "AcSe2", "space_group": "P2_1/c", "share_of_atoms": 0.061, "formation_energy_eV_per_atom": -2.076, "structure_is_by_analogy": true}], "energy_above_that_mixture_meV_per_atom": -54}, "structure": {"cell": {"a": 6.895, "b": 7.01, "c": 9.367, "beta": 108.38}, "sites": [["Rb", "2e", 0.2202, 0.25, 0.4305], ["Ac", "2e", 0.2675, 0.25, 0.9501], ["Si", "2e", 0.7, 0.25, 0.8066], ["Se", "2e", 0.8792, 0.25, 0.0587], ["Se", "2e", 0.8969, 0.25, 0.6562], ["Se", "4f", 0.4875, 0.5054, 0.7646]], "relaxed_in": "r²SCAN+rVV10", "before_relaxation": {"source": "a calculated one from the Alexandria database", "space_group": "P2_1/m", "cell": {"a": 7.03, "b": 7.076, "c": 9.651, "beta": 107.39}, "sites": [["Rb", "2e", 0.231, 0.25, 0.4347], ["Ac", "2e", 0.2651, 0.25, 0.9495], ["Si", "2e", 0.7063, 0.25, 0.8159], ["Se", "2e", 0.8837, 0.25, 0.0593], ["Se", "2e", 0.9021, 0.25, 0.6667], ["Se", "4f", 0.4949, 0.5047, 0.7756]]}}, "notes_on_the_results": {"notes": ["Through its 8 Se, Ac shares edges with 4 Ac and 4 Si, and corners with 2 Ac. Through its 4 Se, Si shares edges with 4 Ac. That count leaves out Rb.", "The relaxed crystal is itself among the listed phases, one from Alexandria.", "No moments survive from a start with parallel spins.", "The band gap is indirect, from Γ to the zone-boundary point k = (0.5, 0, 0). The least direct gap lies at the zone-boundary point k = (0.5, 0, 0). Here k is in the reciprocal axes of the conventional cell."]}, "run_times": {"relaxation_and_ground_state": ["The learned potential PET-MAD, first guess at the structure, which DFT may not use (14 atoms): 9 s on 4 vCPUs (Intel Xeon).", "r²SCAN+rVV10 single point, 2 runs (14 atoms): 39 s (18 k-points) and 2.3 min (24 k-points, spin-polarised) on 4 vCPUs (Intel Xeon).", "r²SCAN+rVV10 single point (14 atoms, 96 k-points): 34 s on 16 vCPUs (Intel Xeon).", "r²SCAN+rVV10 relaxation (14 atoms, 24 k-points, 7 steps): 69 s on 16 vCPUs (Intel Xeon).", "r²SCAN+rVV10 single point with band energies, 2 runs (14 atoms, 24 k-points): 17 s (bands at 22 k-points) and 33 s (bands at 76 k-points) on 16 vCPUs (Intel Xeon).", "r²SCAN+rVV10 single point with band energies (14 atoms, 24 k-points, bands at 11 k-points): 64 s on 4 vCPUs (Intel Xeon).", "r²SCAN+rVV10+SOC single point with band energies (14 atoms, 18 k-points, bands at 13 k-points): 1.7 min on 16 vCPUs (Intel Xeon).", "Together these used 84 vCPU-minutes."]}}